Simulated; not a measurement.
{"formula": "CaHgGe", "space_group": "P6_3mc", "property": "Bader charges", "method": {"name": "r²SCAN, with Bader's analysis of the density", "program": "our DFT code", "known_error": "In our tests on over 100 crystals, our DFT code's and VASP's mean charges of an element differed by 0.01 e in the median, and by about 0.3 e at most, in perchlorates, where our DFT code's match a calculation with all the electrons."}, "notes": ["A Bader charge is not an oxidation state: in a salt it's usually smaller, and in an alloy it also counts how the atoms share the space.", "Our own script averages the atoms' charges, and gives any maximum of the density on a bond between two like atoms of a non-metal or metalloid to those atoms.", "Electrons between the atoms, as in an electride, count as an atom's unless the density has a maximum there.", "The values leave out spin–orbit coupling."], "caution": "The crystal's structure or ground state is in some doubt; see the notes after the results.", "structure": {"cell": {"a": 4.593, "c": 7.637}, "sites": [["Ca", "2a", 0, 0, 0], ["Hg", "2b", "1/3", "2/3", 0.2147], ["Ge", "2b", "1/3", "2/3", 0.8021]], "relaxed_in": "r²SCAN", "starting_structure": "a calculated one, made by putting other elements into a structure from the Materials Project or the Crystallography Open Database and relaxing it with the learned potential PET-OMat"}, "values": {"mean_charges_e": {"Ca": 1.4, "Hg": -0.72, "Ge": -0.69}, "mean_basin_volumes_Å3": {"Ca": 14.2, "Hg": 29.0, "Ge": 26.6}}, "ground_state": {"method": "r²SCAN", "program": "our DFT code", "energy_above_hull_meV_per_atom": 0, "magnetic_order": "none"}, "notes_on_the_results": {"notes": ["The remaining notes are on the crystal's structure and ground state.", "Learned potentials relaxed some other structures of this formula and put them higher, and DFT didn't calculate them, so one may still be lower."]}, "run_times": {"this_property": ["Our DFT code, r²SCAN single point with Bader charges (6 atoms, 847 k-points): 27 s on 4 vCPUs (Intel Xeon)."]}}